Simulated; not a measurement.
{"formula": "SrNi4Ge4", "space_group": "I4/m", "property": "electric field gradients and quadrupole couplings", "method": {"name": "r²SCAN", "program": "our DFT code", "known_error": "In our tests on 74 crystals, 83 quadrupole couplings of various elements lay typically 10% from the measured ones, and within 25% four times in five, though small ones can be far off."}, "notes": ["The gradients are for atoms at rest. Vzz is the tensor's principal value of largest size. A coupling is the size of eQVzz/h, for the isotope's tabulated quadrupole moment Q (Stone, IAEA, INDC(NDS)-0833, 2021).", "The gradient at Ni is less sure than the known error says. In our repeats of gradients over 0.3 × 10²¹ V/m² that passed our other checks, our DFT code's and VASP's sizes differed by over a quarter at 17 of 48 sites of Ni and 12 of 44 of Ir, against 4% of all others."], "caution": "Some of these results are doubtful; see the notes after them.", "values": {"sites": {"Sr": {"Vzz_1e21_V_per_m2": 6.77, "asymmetry": 0.0, "isotope": "87Sr", "quadrupole_coupling_size_MHz": 49.9, "highest_NQR_line_MHz": 8.32}, "Ni": {"Vzz_1e21_V_per_m2": -1.33, "asymmetry": 0.71, "isotope": "61Ni", "quadrupole_coupling_size_MHz": 5.2, "highest_NQR_line_MHz": 2.81}, "Ge": {"Vzz_1e21_V_per_m2": 6.91, "asymmetry": 0.53, "Vzz_axis": "at right angles to c", "isotope": "73Ge", "quadrupole_coupling_size_MHz": 32.8, "highest_NQR_line_MHz": 5.33}}}, "structure": {"cell": {"a": 8.171, "c": 4.46}, "sites": [["Sr", "2a", 0, 0, 0], ["Ni", "8h", 0.1869, 0.3303, 0], ["Ge", "8h", 0.1277, 0.6129, 0]], "relaxed_in": "r²SCAN", "starting_structure": "a calculated one from the Alexandria database"}, "ground_state": {"method": "r²SCAN", "program": "our DFT code", "energy_above_hull_meV_per_atom": 92, "magnetic_order": "none"}, "notes_on_the_results": {"notes": ["By Löwdin's projections, Ge's p orbital along the axis of Vzz holds 0.98 electrons, and the two across it 1.00 each on average. These counts move charge from anions to cations, so they compare only between sites with like neighbours, and to about 0.03 electron. In our tests an imbalance of under 0.2 electron followed the gradient poorly.", "At Sr and Ni, a coarser mesh of k-points may change the gradient by up to a quarter, or by 0.04 × 10²¹ V/m² where it is small."]}, "run_times": {"this_property": ["Our DFT code, r²SCAN single point with electric field gradients, 2 runs (9 atoms): 15 s (1,296 k-points) and 23 s (2,592 k-points) on 16 vCPUs (Intel Xeon).", "Our DFT code, r²SCAN single point (9 atoms, 648 k-points): 46 s on 4 vCPUs (Intel Xeon).", "Together these used 13 vCPU-minutes."]}}